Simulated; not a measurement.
{"formula": "RbLiNbCl6", "space_group": "P-31c", "property": "relaxed structure and formation energy", "method": {"name": "r²SCAN+rVV10", "program": "dft"}, "notes": ["A learned potential took the relaxation's first steps, and DFT finished it. No distortion of lower symmetry was looked for, except any that an order of spins or orbitals brings, so the crystal may be unstable against one.", "The hull is built from a list of measured and predicted phases of these elements, in the same method. Most of those were relaxed by a learned potential and then loosely by DFT, which in a few left the potential's cell as it was.", "In our tests the cohesive energies of 22 transition metals missed by 0.4 eV per atom on average, and a compound carries its elements' errors in proportion.", "The formation energy is relative to bcc Rb, bcc Li, bcc Nb and Cl₂ molecules.", "Our list of phases has no other structure of this formula, so none was compared.", "Without a U, the gap in r²SCAN+rVV10 of a compound with moments on an open d shell can be several times too narrow.", "r²SCAN+rVV10 can choose the wrong magnetic order, or give one to a crystal that really has none."], "caution": "Some of these results are doubtful; see the notes after them.", "values": {"formation_energy_eV_per_atom": -1.872, "energy_above_hull_meV_per_atom": 54, "cohesive_energy_eV_per_atom": 3.77, "band_gap_eV": 0.51, "gap_is_direct": false, "least_direct_gap_eV": 0.52, "density_g_per_cm3": 2.56, "volume_Å3_per_atom": 28.64, "magnetic_order": "ferromagnetic", "kind_of_order_is_decided_in_this_method": false, "net_moment_μB_per_formula_unit": 1.0, "dimensions_of_bonding": 3, "is_polar": false, "nearest_neighbours_Å": {"Nb–Cl": 2.43, "Li–Cl": 2.52, "Rb–Cl": 3.24}, "neighbours": {"Rb": "6 Cl at 3.24 Å [RbCl₆ octahedron, angles 80 to 100°]", "Li": "6 Cl at 2.52 Å [LiCl₆ octahedron, angles 80 to 96°]", "Nb": "6 Cl at 2.43 Å [NbCl₆ octahedron, angles 84 to 96°]", "Cl": "1 Nb at 2.43 Å, 1 Li at 2.52 Å and 1 Rb at 3.24 Å"}, "shortest_distances_of_other_pairs_Å": {"Li–Nb": 3.74}, "lowest_mixture_of_other_formulas": [{"formula": "RbNbCl6", "space_group": "C2/c", "share_of_atoms": 0.356, "formation_energy_eV_per_atom": -1.826, "structure_is_from": "the Materials Project"}, {"formula": "Rb2NbCl6", "space_group": "Fm-3m", "share_of_atoms": 0.3, "formation_energy_eV_per_atom": -2.006, "structure_is_from": "the Materials Project"}, {"formula": "LiCl", "space_group": "Fm-3m", "share_of_atoms": 0.222, "formation_energy_eV_per_atom": -2.126, "structure_is_from": "the Materials Project"}, {"formula": "Nb3Cl8", "space_group": "P-3m1", "share_of_atoms": 0.122, "formation_energy_eV_per_atom": -1.655, "structure_is_from": "the Materials Project"}], "energy_above_that_mixture_meV_per_atom": 54}, "structure": {"cell": {"a": 6.471, "c": 14.218}, "sites": [["Rb", "2b", 0, 0, 0], ["Li", "2c", "1/3", "2/3", 0.25], ["Nb", "2d", "2/3", "1/3", 0.25], ["Cl", "12i", 0.0115, 0.3781, 0.6519]], "relaxed_in": "r²SCAN+rVV10", "before_relaxation": {"source": "a calculated one from the Alexandria database", "space_group": "P-31c", "cell": {"a": 6.632, "c": 14.574}, "sites": [["Rb", "2b", 0, 0, 0], ["Li", "2c", "1/3", "2/3", 0.25], ["Nb", "2d", "2/3", "1/3", 0.25], ["Cl", "12i", 0.0173, 0.3837, 0.6532]]}}, "notes_on_the_results": {"notes": ["Through its 6 Cl, Li shares edges with 3 Nb. Through its 6 Cl, Nb shares edges with 3 Li. That count leaves out Rb.", "The magnetic order is undecided, since the lowest states are too close to rank with confidence.", "The band gap is indirect, from a point near k = (0.3, 0.3, 0.06) to M. At their nearest, the two edges' k-points lie 0.30 Å⁻¹ apart. Both edges of the gap belong to the majority spin. The least direct gap within one spin lies at M. Here k is in the reciprocal axes of the conventional cell."], "on_the_method": {"known_error": "On compounds with a large volume per atom in our tests, it missed measured formation enthalpies by 0.06 eV per atom and volumes by 1.7% on average. Its competing phases and elements may have used any of our builds. Put on one zero, their energies agreed within 0.13 meV per atom in nine of ten, but about one magnetic run in fifty ended in another state."}}, "run_times": {"relaxation_and_ground_state": ["The learned potential PET-MAD, first guess at the structure, which DFT may not use (18 atoms): 13 s on 4 vCPUs (Intel Xeon).", "r²SCAN+rVV10 single point (18 atoms, 32 k-points, spin-polarised): 73 s on 4 vCPUs (Intel Xeon).", "r²SCAN+rVV10 relaxation (18 atoms, 48 k-points, spin-polarised, 7 steps): 2.9 min on 16 vCPUs (Intel Xeon).", "r²SCAN+rVV10 single point, 11 runs (spin-polarised): from 7 s (18 atoms, 108 k-points) to 44 s (36 atoms, 36 k-points, light settings) on 16 vCPUs, summing to 3.5 min.", "r²SCAN+rVV10 single point (18 atoms, 48 k-points, light settings): 14 s on 4 vCPUs (Intel Xeon).", "r²SCAN+rVV10 single point with band energies, 2 runs (18 atoms, 108 k-points, spin-polarised): 37 s (bands at 56 k-points) and 47 s (bands at 60 k-points) on 16 vCPUs (Intel Xeon).", "Together these used 2.2 vCPU-hours."]}}